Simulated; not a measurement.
{"property": "capture of carriers at a defect's level", "host": "4H-SiC", "formula": "SiC", "space_group": "P6_3mc", "defect": "Be on a site of Si next to an interstitial F", "symbol": "Be_Si–F_i", "level": "(+1/0)", "lies_on": "the hexagonal site of Si", "method": "Every value is calculated by DFT, and not measured, in our plane-wave PAW DFT code. Each is under its method's name: the screened hybrid HSE06; DD-r²SCAN, which is r²SCAN with a share of 1/ε∞ = 0.151 of unscreened exact exchange; the middle-range hybrid HISS; or plain r²SCAN, whose gap is too narrow. The cell has 160 sites, on r²SCAN's lattice, with a shifted 2×2×2 k-mesh and smooth cutoffs centred on 510 eV (HSE06 and HISS) and 570 eV (DD-r²SCAN and r²SCAN). Each charge's start came from a search of many sites, shapes and spins in r²SCAN and HSE06, on an earlier build. HSE06 relaxed those starts. To find two states that a downhill path joins, one charge's structure is then given the other charge and relaxed. Each method relaxed both states at those spins, and followed each along the line through the minima, with closed shells kept unpolarised. Lower electronic states were searched for at both minima's structures, and not at the other points. The points take a looser SCF tolerance than the default, which moved a test's energy by under 0.2 meV. Where the carrier leaves its orbital on the defect, the difference of the two curves is extended as a straight line. Levels have Kumagai and Oba's correction (Phys. Rev. B 89, 195205), and count from that method's own band edges. The ions beyond the cell are added, as a second vibration that a point charge displaces, to the relaxation energies, Huang–Rhys factors, light, barriers and cross-sections. Cross-sections follow Alkauskas, Yan and Van de Walle (Phys. Rev. B 90, 075202), on each method's anharmonic curves. All take HSE06's electron–phonon coupling with the bands within 26 meV of the edge, uncorrected for the cell's charge, and a point charge's Sommerfeld factor at HSE06's harmonic mean mass. That analysis is by our own code. There is no spin–orbit coupling, dispersion term, vibrational entropy or narrowing of the gap by vibrations.", "lab_check": {"result": "This kind missed most of the marks that were set before it was compared with measurements. Only its levels passed. The figures are HSE06's, mostly for Si, Ge and GaN, and no gate oxide or silicon nitride was checked.", "levels": "Passed in HSE06 and DD-r²SCAN, and missed in the other two. 55 of 57 were found, and missed by 0.13 eV on average (10% of the gap), and by up to 0.67. DD-r²SCAN's missed by 0.13, HISS's by 0.18 and r²SCAN's by 0.28. Differences within a host missed by 0.14 eV, which is 90% of their mean size, though those over 0.2 eV had the right sign in 93% of pairs. The only three in oxides (Ga₂O₃ and ZnO) were all about 0.4 eV too shallow (34 to 71% of their depth). HSE06's gaps of GaN and AlN are 8% too narrow, and the other hybrids' 5 to 16% too wide. Oxides' gaps may be further off.", "relaxation_energies": "Missed. 20 were too large by 0.17 eV on average (53% of the measured mean), as an offset and not a factor, and the other hybrids' were larger still. In GaN about 0.07 eV of that comes from how the measured ones are defined. Changes within a host were good to 28%, and those over 0.1 eV had the right sign in 96% of pairs. Ten phonon energies were 37% too low, largely as they leave out the ions beyond the cell.", "light": "Missed. All 16 energies were too low, by 0.45 eV on average (17%; DD-r²SCAN's missed by 12% and HISS's by 11%) and by up to 1.3 in ZnO, though changes over 0.2 eV within a host all had the right sign. Ten widths in GaN were within 11% on average, but their order was unreliable.", "cross_sections": "Missed badly. 30 of 44 got a value. The 16 that release under three times their relaxation energy were off by a median factor of 10, and by up to 10⁵. The other 14 were off by a median factor of about 6,000, and by up to 10¹⁰ or more, nearly all too low, as were all 7 at attractive centres.", "barriers": "Missed. The cross-sections' own had a value for only 11, which missed by 0.02 eV on average, or as much as their size. Of the 16 classical barriers on the curves, 8 were under 0.1 eV, and the rest were 0.12 to 2.3 eV. So a high barrier or a small cross-section here doesn't show that the real capture is slow."}, "known_error": "A random sample, of 69 levels of 25 defects, was repeated in HSE06 in a cell about twice as large, at one k-point. In gaps over 2 eV the levels moved by 0.3% of the gap on average, the relaxation energies by 1.5% of their mean and the barriers by 5% of theirs. In narrower gaps those were 1.3%, 7% and 27%, the last mostly in a few cases. Cross-sections typically moved under twofold, but at worst by over 10⁵ (in Ge). By the later, fuller set of those repeats, about one in nine distances between the minima, and one in seven Huang–Rhys factors, moved by 10% or more. Searching 26 crossings in all coordinates changed their barriers by about 20% of their mean, and lowered 5 by over 0.1 eV. In a small cell, VASP's HSE06 repeated 172 sums of the two relaxation energies to 0.3% of their mean in the wider gaps, and to 0.5% in the narrower. In one more it ended in another electronic state, and was 55% higher. A barrier that rests on an extended curve is rough. Searching 61 defects again, with three times the random moves, found a lower state at 7 of their 183 stable charges (4%).", "definitions": "Q is the mass-weighted distance along the straight line from the higher charge's minimum (x = 0) to the lower's (x = 1). A charge's relaxation energy is its energy at the other's structure above its own minimum. Its phonon energy is from the cell's curvature along Q about that minimum, and its Huang–Rhys factor counts the phonons in its relaxation. A barrier on the curves is the least classical energy at which the two states meet, with the carrier at its band's edge. Tunnelling or a crossing off the line can make a real activation energy far lower, and a repulsive centre's field adds to it. Marcus's is (released − λ)²/4λ, for the mean relaxation energy λ, where the two are within twofold. A capture is inverted if it releases more than the final charge's relaxation energy. Light's energies are vertical ones, between the level and that band's edge. They're given where they lie in the gap and both charges keep the carrier on the defect, and don't show that it glows. A width is at half height, for a Gaussian. It takes one vibration along the line for all those in the cell, and so is narrower than they would give wherever soft and stiff ones both take part. A cross-section is for direct capture by many phonons alone, into one final structure, and is the coefficient over √(3kT/m), with the density-of-states mass. It leaves out capture through excited or hydrogen-like states, other vibrations, Auger capture and light, so a real one can be far larger. The carrier is taken to be in its band, though many oxides trap holes by themselves. A host's atom between the sites, with an empty site beside it, has sometimes just swung aside by about 1 Å, with its bonds whole. A small v is a vacancy.", "notes_with_values_in_HSE06_unless_they_name_another_method": ["Some of these results are doubtful; see the notes after them."], "band_gap_eV": {"HSE06": 3.14, "DD-r²SCAN": 3.5, "HISS": 3.68, "r²SCAN": 2.61}, "level_above_valence_band_eV": {"HSE06": 0.13, "DD-r²SCAN": 0.16, "HISS": 0.22, "r²SCAN": -0.13}, "distance_between_the_minima_u½Å": {"HSE06": 1.12, "DD-r²SCAN": 1.06, "HISS": 1.17, "r²SCAN": 0.91}, "longest_move_of_an_atom_Å": {"HSE06": 0.15, "DD-r²SCAN": 0.14, "HISS": 0.14, "r²SCAN": 0.13}, "part_of_each_relaxation_energy_from_ions_beyond_the_cell_eV": 0.09, "states": [{"charge": 1, "net_spin_μB": 0, "structure_in_HSE06": "One Be lies 0.65 Å from a 4-fold site of Si, with 1 F at 1.52 Å and 2 C at 1.69 Å. One F lies 0.89 Å from a 4-fold site of Si, with 1 Be at 1.52 Å and 1 C at 1.54 Å. Those two atoms are 1.52 Å apart.", "relaxation_energy_eV": {"HSE06": 0.38, "DD-r²SCAN": 0.37, "HISS": 0.48, "r²SCAN": 0.25}, "phonon_energy_meV": {"HSE06": 48, "DD-r²SCAN": 49, "HISS": 52, "r²SCAN": 44}, "Huang_Rhys_factor": {"HSE06": 6.9, "DD-r²SCAN": 6.4, "HISS": 8.4, "r²SCAN": 4.4}}, {"charge": 0, "net_spin_μB": 1, "structure_in_HSE06": "One Be lies 0.58 Å from a 4-fold site of Si, with 1 F at 1.52 Å and 2 C at 1.70 to 1.71 Å. One F lies 0.95 Å from a 4-fold site of Si, with 1 C at 1.48 Å and 1 Be at 1.52 Å. Those two atoms are 1.52 Å apart.", "relaxation_energy_eV": {"HSE06": 0.43, "DD-r²SCAN": 0.42, "HISS": 0.53, "r²SCAN": 0.31}, "phonon_energy_meV": {"HSE06": 47, "DD-r²SCAN": 50, "HISS": 52, "r²SCAN": 47}, "Huang_Rhys_factor": {"HSE06": 7.9, "DD-r²SCAN": 7.4, "HISS": 9.2, "r²SCAN": 5.4}}], "electron_capture": {"reaction": "Be_Si–F_i(+1) + e⁻ → Be_Si–F_i(0)", "centre": "attractive", "energy_released_eV": {"HSE06": 3.01, "DD-r²SCAN": 3.34, "HISS": 3.46, "r²SCAN": 2.74}, "barrier_rests_on_an_extended_curve_in": "r²SCAN", "barrier_on_the_curves_eV": {"HSE06": "over 2.5", "DD-r²SCAN": "over 2.5", "HISS": "over 2.5", "r²SCAN": "over 2.5"}, "Marcus's_barrier_eV": {"HSE06": "over 2.5", "DD-r²SCAN": "over 2.5", "HISS": "over 2.5", "r²SCAN": "over 2.5"}, "emitted_light_eV": {"HSE06": 2.59, "DD-r²SCAN": 2.92, "HISS": 2.94, "r²SCAN": 2.43}, "its_width_at_0_K_eV": {"HSE06": 0.39, "DD-r²SCAN": 0.39, "HISS": 0.43, "r²SCAN": 0.35}, "doubts_on_the_cross_section": "In HSE06 the capture releases over three times its relaxation energy, where one vibration gives far too little, and other routes usually take over. An attractive centre often captures much faster through its hydrogen-like states.", "direct_multiphonon_cross_section_at_300_K_cm²": {"HSE06": "under 1e-24", "DD-r²SCAN": "under 1e-24", "HISS": "under 1e-24", "r²SCAN": "under 1e-24"}, "in_HSE06": {"coupling_eV_per_u½Å": 0.012, "coupling_taken_at": "Be_Si–F_i(0)", "Sommerfeld_factor_at_300_K": 9.5}}, "hole_capture": {"reaction": "Be_Si–F_i(0) + h⁺ → Be_Si–F_i(+1)", "centre": "neutral", "energy_released_eV": {"HSE06": 0.13, "DD-r²SCAN": 0.16, "HISS": 0.22, "r²SCAN": -0.13}, "barrier_on_the_curves_eV": {"HSE06": 0.05, "DD-r²SCAN": 0.03, "HISS": 0.04}, "Marcus's_barrier_eV": {"HSE06": 0.05, "DD-r²SCAN": 0.03, "HISS": 0.04, "r²SCAN": 0.15}, "absorbed_light_that_frees_the_carrier_eV": {"HSE06": 0.55, "DD-r²SCAN": 0.58, "HISS": 0.75, "r²SCAN": 0.17}, "direct_multiphonon_cross_section_at_300_K_cm²": {"HSE06": 3.7e-15, "DD-r²SCAN": 6.5e-15, "HISS": 5.1e-15, "r²SCAN": 8.1e-18}, "its_range_among_the_hybrids_in_decades": 0.2, "in_HSE06": {"coupling_eV_per_u½Å": 0.067, "coupling_taken_at": "Be_Si–F_i(+1)", "Sommerfeld_factor_at_300_K": 1.0, "coefficient_at_300_K_cm³_per_s": 3.3e-08, "cross_section_cm²": {"150 K": 4.5e-15, "450 K": 3.3e-15}, "its_activation_energy_near_300_K_eV": -0.01}}, "agreement_between_methods": {"the_level_lies": {"in the gap's lower half": "HSE06, DD-r²SCAN and HISS", "outside the gap": "r²SCAN"}, "the_lower_barrier_on_the_curves_is": {"the hole's": "HSE06, DD-r²SCAN, HISS and r²SCAN"}, "the_electron's_capture_is": {"inverted": "HSE06, DD-r²SCAN, HISS and r²SCAN"}, "the_hole's_capture_is": {"not inverted": "HSE06, DD-r²SCAN, HISS and r²SCAN"}, "range_of_λ_among_the_hybrids_as_percent_of_its_mean": 26}, "atoms_in_HSE06": {"orbital_that_takes_the_carrier": "By Löwdin's projections at x = 0.5 and one k-point, which can make like atoms differ, it has 56% on C4 (mostly p) and 7% on C7 (mostly p), and 9% on the half of the atoms that is furthest from the defect.", "bonds_and_near_distances_that_change_most_Å_from_+1_to_0": ["C1–F1 1.536 → 1.477", "Si4–C4 1.872 → 1.836", "C7–Si5 1.919 → 1.885", "Si3–C4 1.876 → 1.851", "Si2–C6 1.885 → 1.908", "Si3–C5 1.887 → 1.909"], "columns": "atom | place at x = 0, in Å from the defect's middle | move to x = 1, in Å | moments at x = 0 and 1, in μB | Bader charges likewise", "nearest_atoms": ["F1 | 0.00 -0.52 0.56 | 0.01 0.07 0.10 | 0.00 0.04 | -0.78 -0.79", "Be1 | 0.00 0.52 -0.56 | 0.00 -0.14 -0.06 | 0.00 0.04 | 1.69 1.69", "C1 | 0.00 -0.07 2.02 | 0.00 0.02 0.06 | 0.00 0.01 | -1.60 -1.58", "C2 | 1.60 0.95 -0.88 | -0.01 -0.01 -0.01 | 0.00 0.02 | -2.91 -2.92", "C3 | -1.60 0.94 -0.88 | 0.01 -0.01 -0.01 | 0.00 0.02 | -2.91 -2.92", "C4 | 0.00 -2.20 -0.98 | 0.00 0.13 0.02 | 0.00 0.53 | -1.89 -2.27", "Si1 | 0.00 -1.89 2.48 | 0.00 0.01 0.01 | 0.00 0.00 | 2.89 2.88", "Si2 | 1.60 -2.72 -0.15 | -0.05 0.02 -0.03 | 0.00 0.04 | 2.86 2.86", "Si3 | -1.59 -2.73 -0.15 | 0.04 0.03 -0.03 | 0.00 0.04 | 2.86 2.86", "C5 | -1.53 -2.68 1.73 | 0.01 0.01 0.00 | 0.00 0.00 | -2.84 -2.84", "C6 | 1.53 -2.68 1.73 | -0.01 0.01 0.00 | 0.00 0.00 | -2.84 -2.84", "Si4 | 0.00 -1.76 -2.81 | 0.00 -0.03 0.02 | 0.00 0.05 | 2.86 2.88", "C7 | 0.00 -3.59 -3.32 | 0.00 0.00 -0.03 | 0.00 0.05 | -2.74 -2.83", "Si5 | 0.00 -3.57 -5.24 | 0.00 -0.01 0.00 | 0.00 0.01 | 2.84 2.86"]}, "curves_in_HSE06": {"columns": "x | Q in u½Å | the cell's energy in eV above its own minimum, of Be_Si–F_i(+1) | of Be_Si–F_i(0). Brackets mark a point that the curve leaves out, as one charge's electrons are changing their state there or before it, and a dash one that wasn't obtained.", "points": ["-2.54 | -2.84 | 2.595 | 4.373", "-1.89 | -2.11 | 1.405 | 2.908", "-1.27 | -1.42 | 0.615 | 1.783", "-0.66 | -0.73 | 0.157 | 0.939", "0.00 | 0.00 | 0.000 | 0.338", "0.25 | 0.28 | 0.020 | 0.189", "0.50 | 0.56 | 0.079 | 0.084", "0.75 | 0.84 | 0.172 | 0.021", "1.00 | 1.12 | 0.293 | 0.000", "1.65 | 1.84 | (0.695) | 0.139", "2.34 | 2.61 | (1.187) | 0.594", "3.08 | 3.44 | (1.687) | (1.297)", "4.82 | 5.38 | – | (5.403)"]}, "host_crystal": {"primitive_cell_Å": ["3.0779 0.0000 0.0000", "-1.5390 2.6655 0.0000", "0.0000 0.0000 10.0772"], "supercell_matrix": [[0, 4, 0], [2, -1, -1], [-5, -2, 0]], "nearest_image_Å": 12.3, "means_over_directions_in_r²SCAN": {"optical_permittivity": 6.64, "static_permittivity": 10.0, "mean_longitudinal_optical_phonon_meV": 121}, "masses_of_one_band_and_valley_in_HSE06": {"electron": {"density_of_states": 0.35, "harmonic_mean": 0.34}, "hole": {"density_of_states": 1.6, "harmonic_mean": 0.68}}}, "notes_on_the_results": {"notes_with_values_in_HSE06_unless_they_name_another_method": ["This Be_Si–F_i(+1) lies 0.17 eV above the lowest that was found at that charge, and so is metastable. The level between the two charges' lowest states is at 0.29 eV from the valence band's edge.", "At the other charge's structure Be_Si–F_i(+1) has a lower electronic state than the one whose values are given: by 0.08 eV in r²SCAN (net spin 0.5 μB).", "In r²SCAN the level lies outside the gap, so one of the two charges would give up its carrier to a band."]}, "run_times": ["HSE06 relaxation and search for lower electronic states in our DFT code, 4 runs (161 atoms): 28 to 31 s each on one H100.", "HSE06 in our DFT code: both charges' relaxations, the points of both curves, and the searches for lower electronic states (161 atoms): 231 s on one H100.", "HSE06 relaxation of the perfect supercell, and band edges in the primitive cell, in our DFT code (160 atoms): 17 s on one H200.", "HSE06 electron–phonon couplings with the band edges in our DFT code (161 atoms): 141 s on one H100.", "DD-r²SCAN in our DFT code: both charges' relaxations, the points of both curves, and the searches for lower electronic states (161 atoms): 343 s on one H100.", "DD-r²SCAN relaxation of the perfect supercell, and band edges in the primitive cell, in our DFT code (160 atoms): 17 s on one H200.", "HISS in our DFT code: both charges' relaxations, the points of both curves, and the searches for lower electronic states (161 atoms): 331 s on one H100.", "HISS relaxation of the perfect supercell, and band edges in the primitive cell, in our DFT code (160 atoms): 24 s on one H200.", "r²SCAN in our DFT code: both charges' relaxations, the points of both curves, and the searches for lower electronic states (161 atoms): 1,527 s on 32 vCPUs (Intel Xeon 6975P-C).", "r²SCAN relaxation of the perfect supercell, and band edges in the primitive cell, in our DFT code (160 atoms): 28 s on 32 vCPUs (AMD EPYC)."]}